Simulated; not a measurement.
{"material": "amorphous Al₀.₇Zn₀.₃O₁.₃₅ on GaN", "family": "amorphous insulators on GaN and silicon carbide", "design": {"channel": "GaN", "host": "Al", "guest": "Zn", "share": 0.3, "nitrogen": 0}, "what": "one periodic stack of amorphous Al₀.₇Zn₀.₃O₁.₃₅ and GaN(0001), with two interfaces", "formula": "Al40Ga120Zn17H18N120O86", "method": "Quenched from the melt with the learned potential PET-MAD, and partly relaxed in r²SCAN with the channel's inner planes held. The barriers use this stack's line-up, HSE06 edges for the channel, and dielectric-dependent PBE0 edges for the vibrating glass. The channel is two mirrored halves, whose backs are capped with hydrogen and face each other across a gap.", "check_against_measurements": {"summary": "Barriers for holes were compared with 18 photoemission values from three groups, mostly of simple oxides on GaN. A change of insulator within one group's values was 0.63 eV off, against 1.03 eV for predicting no change, but among the metal oxides alone it was hardly better than predicting no change. Barriers for electrons failed the same check (1.6 eV off, no better than no change), and oxynitrides, the interface's own dipole and the other properties are unchecked.", "properties": {"barrier for holes": {"bar": "missed, with an error in a change of 0.63 eV, where 0.5 was allowed and predicting no change gives 1.03", "least_change_taken_as_resolved": "0.65 eV"}}, "failed": {"barrier for electrons": "an error in a change of 1.63 eV, against a bar of 0.50 and 1.60 for predicting no change"}}, "known_limit": "Against 12 measured cases on GaN and SiC, ten of this method's conduction edges were within about 0.8 eV, as often high as low. MgO's was about 3 eV too low, and that of an oxide of Al and Ti 1.5 eV too high. So a change in the barrier for electrons between insulators was no better than predicting none.", "caveats": ["By our own rule, a cell is partly crystallised if its cations' strongest Bragg peak is over half a perfect crystal's. Glassy ones have 0.15 to 0.4 of it, and some lie between.", "The hybrid's gaps of these glasses can miss those of real films by about 2 eV either way. Silica's is 9.9 eV against a measured 8.9 (Afanas'ev and Stesmans, 2000), and MgO's barriers on GaN are 2.3 eV for holes and 0.1 for electrons, against a measured 1.2 and 2.8 (Supardan and colleagues, 2019)."], "against_photoemission": "This very pair wasn't compared. In the check's Al₂O₃ on GaN, the insulator's conduction edge over the channel's valence edge is 0.13 eV above the median of 3 series of measurements (whose values span 0.8 eV), and the barrier for holes is within 0.1 eV of the median of 2 series of measurements (whose values span 0.8 eV). This design may miss by another amount.", "quench_ps": 14.1, "partly_crystallised": false, "strongest_bragg_peak_of_the_cations": 0.246, "barriers_ev": {"electrons": 1.3, "holes": 1.599}, "r2scan_gap_at_one_k_point_ev": 2.203, "largest_force_left_ev_angstrom": 0.105, "structure_from_learned_potential": {"lattice_angstrom": [[9.567, 5.524, 0.0], [-9.567, 5.524, 0.0], [0.0, 0.0, 46.692]], "sites_fractional": [["Ga", 0.0031, 0.5024, 0.6023], ["Ga", 0.1723, 0.8385, 0.6006], ["Ga", 0.0011, 0.0027, 0.601], ["Ga", 0.1717, 0.335, 0.6005], ["Ga", 0.3343, 0.6708, 0.5996], ["Ga", 0.3325, 0.1648, 0.6022], ["Ga", 0.5004, 0.5026, 0.5989], ["Ga", 0.6674, 0.8363, 0.5967], ["Ga", 0.5054, 0.0079, 0.6013], ["Ga", 0.6712, 0.3363, 0.6026], ["Ga", 0.8371, 0.6692, 0.5993], ["Ga", 0.8429, 0.1709, 0.6018], ["N", 0.167, 0.669, 0.5872], ["N", 0.3381, 0.0024, 0.5868], ["N", 0.1684, 0.1677, 0.5868], ["N", 0.3342, 0.5038, 0.587], ["N", 0.4995, 0.8375, 0.5862], ["N", 0.5019, 0.3342, 0.5886], ["N", 0.6682, 0.6673, 0.5857], ["N", 0.8354, 0.0031, 0.5866], ["N", 0.6745, 0.1714, 0.5881], ["N", 0.8368, 0.5018, 0.5876], ["N", 0.0046, 0.8375, 0.5875], ["N", 0.0067, 0.3391, 0.5873], ["Ga", 0.166, 0.6666, 0.5454], ["Ga", 0.3341, 0.0003, 0.5454], ["Ga", 0.1671, 0.1667, 0.5454], ["Ga", 0.3328, 0.5002, 0.5449], ["Ga", 0.4992, 0.8342, 0.5447], ["Ga", 0.5003, 0.3325, 0.5459], ["Ga", 0.6669, 0.6663, 0.5444], ["Ga", 0.8345, 0.0015, 0.5449], ["Ga", 0.668, 0.1673, 0.546], ["Ga", 0.8338, 0.4995, 0.5457], ["Ga", 0.001, 0.8344, 0.5454], ["Ga", 0.0009, 0.3344, 0.5456], ["N", 0.0, 0.5, 0.5316], ["N", 0.1667, 0.8333, 0.5316], ["N", 0.0, 0.0, 0.5316], ["N", 0.1667, 0.3333, 0.5316], ["N", 0.3333, 0.6667, 0.5316], ["N", 0.3333, 0.1667, 0.5316], ["N", 0.5, 0.5, 0.5316], ["N", 0.6667, 0.8333, 0.5316], ["N", 0.5, 0.0, 0.5316], ["N", 0.6667, 0.3333, 0.5316], ["N", 0.8333, 0.6667, 0.5316], ["N", 0.8333, 0.1667, 0.5316], ["Ga", 0.0, 0.5, 0.4897], ["Ga", 0.1667, 0.8333, 0.4897], ["Ga", 0.0, 0.0, 0.4897], ["Ga", 0.1667, 0.3333, 0.4897], ["Ga", 0.3333, 0.6667, 0.4897], ["Ga", 0.3333, 0.1667, 0.4897], ["Ga", 0.5, 0.5, 0.4897], ["Ga", 0.6667, 0.8333, 0.4897], ["Ga", 0.5, 0.0, 0.4897], ["Ga", 0.6667, 0.3333, 0.4897], ["Ga", 0.8333, 0.6667, 0.4897], ["Ga", 0.8333, 0.1667, 0.4897], ["N", 0.1667, 0.6667, 0.476], ["N", 0.3333, 1.0, 0.476], ["N", 0.1667, 0.1667, 0.476], ["N", 0.3333, 0.5, 0.476], ["N", 0.5, 0.8333, 0.476], ["N", 0.5, 0.3333, 0.476], ["N", 0.6667, 0.6667, 0.476], ["N", 0.8333, 1.0, 0.476], ["N", 0.6667, 0.1667, 0.476], ["N", 0.8333, 0.5, 0.476], ["N", 0.0, 0.8333, 0.476], ["N", 1.0, 0.3333, 0.476], ["Ga", 0.1667, 0.6667, 0.434], ["Ga", 0.3333, 1.0, 0.434], ["Ga", 0.1667, 0.1667, 0.434], ["Ga", 0.3333, 0.5, 0.434], ["Ga", 0.5, 0.8333, 0.434], ["Ga", 0.5, 0.3333, 0.434], ["Ga", 0.6667, 0.6667, 0.434], ["Ga", 0.8333, 1.0, 0.434], ["Ga", 0.6667, 0.1667, 0.434], ["Ga", 0.8333, 0.5, 0.434], ["Ga", 0.0, 0.8333, 0.434], ["Ga", 1.0, 0.3333, 0.434], ["N", 0.0, 0.5, 0.4203], ["N", 0.1667, 0.8333, 0.4203], ["N", 0.0, 0.0, 0.4203], ["N", 0.1667, 0.3333, 0.4203], ["N", 0.3333, 0.6667, 0.4203], ["N", 0.3333, 0.1667, 0.4203], ["N", 0.5, 0.5, 0.4203], ["N", 0.6667, 0.8333, 0.4203], ["N", 0.5, 0.0, 0.4203], ["N", 0.6667, 0.3333, 0.4203], ["N", 0.8333, 0.6667, 0.4203], ["N", 0.8333, 0.1667, 0.4203], ["Ga", 0.0, 0.5, 0.3784], ["Ga", 0.1667, 0.8333, 0.3784], ["Ga", 0.0, 0.0, 0.3784], ["Ga", 0.1667, 0.3333, 0.3784], ["Ga", 0.3333, 0.6667, 0.3784], ["Ga", 0.3333, 0.1667, 0.3784], ["Ga", 0.5, 0.5, 0.3784], ["Ga", 0.6667, 0.8333, 0.3784], ["Ga", 0.5, 0.0, 0.3784], ["Ga", 0.6667, 0.3333, 0.3784], ["Ga", 0.8333, 0.6667, 0.3784], ["Ga", 0.8333, 0.1667, 0.3784], ["N", 0.1667, 0.6667, 0.3647], ["N", 0.3333, 1.0, 0.3647], ["N", 0.1667, 0.1667, 0.3647], ["N", 0.3333, 0.5, 0.3647], ["N", 0.5, 0.8333, 0.3647], ["N", 0.5, 0.3333, 0.3647], ["N", 0.6667, 0.6667, 0.3647], ["N", 0.8333, 1.0, 0.3647], ["N", 0.6667, 0.1667, 0.3647], ["N", 0.8333, 0.5, 0.3647], ["N", 0.0, 0.8333, 0.3647], ["N", 1.0, 0.3333, 0.3647], ["H", 0.3333, 1.0, 0.3429], ["H", 0.1667, 0.1667, 0.3429], ["H", 0.3333, 0.5, 0.3429], ["H", 0.5, 0.8333, 0.3429], ["H", 0.6667, 0.6667, 0.3429], ["H", 0.6667, 0.1667, 0.3429], ["H", 0.8333, 0.5, 0.3429], ["H", 0.0, 0.8333, 0.3429], ["H", 1.0, 0.3333, 0.3429], ["Ga", 0.9964, 0.4954, 0.0015], ["Ga", 0.1658, 0.8281, 0.0022], ["Ga", 0.0004, 0.9997, 0.9997], ["Ga", 0.164, 0.3263, 0.9963], ["Ga", 0.3304, 0.6629, 0.0004], ["Ga", 0.3343, 0.1617, 0.9986], ["Ga", 0.5025, 0.5054, 0.997], ["Ga", 0.6677, 0.8339, 0.0017], ["Ga", 0.5014, 0.9957, 0.0017], ["Ga", 0.6649, 0.3277, 0.0005], ["Ga", 0.833, 0.6696, 0.0001], ["Ga", 0.8307, 0.163, 0.0037], ["N", 0.1648, 0.6615, 0.0148], ["N", 0.3333, 0.9968, 0.0143], ["N", 0.1692, 0.1644, 0.0126], ["N", 0.3318, 0.4938, 0.0113], ["N", 0.4974, 0.8266, 0.0145], ["N", 0.4984, 0.3357, 0.0113], ["N", 0.6639, 0.6643, 0.0138], ["N", 0.835, 0.9973, 0.0155], ["N", 0.6635, 0.1625, 0.0157], ["N", 0.8302, 0.5001, 0.0134], ["N", 0.001, 0.8332, 0.0135], ["N", 0.0029, 0.3317, 0.014], ["Ga", 0.1668, 0.6659, 0.0562], ["Ga", 0.3336, 0.0003, 0.0558], ["Ga", 0.1672, 0.1667, 0.0547], ["Ga", 0.3331, 0.4982, 0.0545], ["Ga", 0.4996, 0.8323, 0.056], ["Ga", 0.4995, 0.334, 0.0545], ["Ga", 0.6657, 0.6657, 0.0556], ["Ga", 0.8339, 0.9994, 0.0565], ["Ga", 0.6661, 0.1662, 0.0567], ["Ga", 0.8329, 0.5002, 0.0555], ["Ga", 0.9999, 0.8337, 0.0556], ["Ga", 0.0017, 0.3336, 0.0556], ["N", 0.0, 0.5, 0.0693], ["N", 0.1667, 0.8333, 0.0693], ["N", 0.0, 0.0, 0.0693], ["N", 0.1667, 0.3333, 0.0693], ["N", 0.3333, 0.6667, 0.0693], ["N", 0.3333, 0.1667, 0.0693], ["N", 0.5, 0.5, 0.0693], ["N", 0.6667, 0.8333, 0.0693], ["N", 0.5, 0.0, 0.0693], ["N", 0.6667, 0.3333, 0.0693], ["N", 0.8333, 0.6667, 0.0693], ["N", 0.8333, 0.1667, 0.0693], ["Ga", 0.0, 0.5, 0.1112], ["Ga", 0.1667, 0.8333, 0.1112], ["Ga", 0.0, 0.0, 0.1112], ["Ga", 0.1667, 0.3333, 0.1112], ["Ga", 0.3333, 0.6667, 0.1112], ["Ga", 0.3333, 0.1667, 0.1112], ["Ga", 0.5, 0.5, 0.1112], ["Ga", 0.6667, 0.8333, 0.1112], ["Ga", 0.5, 0.0, 0.1112], ["Ga", 0.6667, 0.3333, 0.1112], ["Ga", 0.8333, 0.6667, 0.1112], ["Ga", 0.8333, 0.1667, 0.1112], ["N", 0.1667, 0.6667, 0.125], ["N", 0.3333, 1.0, 0.125], ["N", 0.1667, 0.1667, 0.125], ["N", 0.3333, 0.5, 0.125], ["N", 0.5, 0.8333, 0.125], ["N", 0.5, 0.3333, 0.125], ["N", 0.6667, 0.6667, 0.125], ["N", 0.8333, 1.0, 0.125], ["N", 0.6667, 0.1667, 0.125], ["N", 0.8333, 0.5, 0.125], ["N", 0.0, 0.8333, 0.125], ["N", 1.0, 0.3333, 0.125], ["Ga", 0.1667, 0.6667, 0.1669], ["Ga", 0.3333, 1.0, 0.1669], ["Ga", 0.1667, 0.1667, 0.1669], ["Ga", 0.3333, 0.5, 0.1669], ["Ga", 0.5, 0.8333, 0.1669], ["Ga", 0.5, 0.3333, 0.1669], ["Ga", 0.6667, 0.6667, 0.1669], ["Ga", 0.8333, 1.0, 0.1669], ["Ga", 0.6667, 0.1667, 0.1669], ["Ga", 0.8333, 0.5, 0.1669], ["Ga", 0.0, 0.8333, 0.1669], ["Ga", 1.0, 0.3333, 0.1669], ["N", 0.0, 0.5, 0.1806], ["N", 0.1667, 0.8333, 0.1806], ["N", 0.0, 0.0, 0.1806], ["N", 0.1667, 0.3333, 0.1806], ["N", 0.3333, 0.6667, 0.1806], ["N", 0.3333, 0.1667, 0.1806], ["N", 0.5, 0.5, 0.1806], ["N", 0.6667, 0.8333, 0.1806], ["N", 0.5, 0.0, 0.1806], ["N", 0.6667, 0.3333, 0.1806], ["N", 0.8333, 0.6667, 0.1806], ["N", 0.8333, 0.1667, 0.1806], ["Ga", 0.0, 0.5, 0.2225], ["Ga", 0.1667, 0.8333, 0.2225], ["Ga", 0.0, 0.0, 0.2225], ["Ga", 0.1667, 0.3333, 0.2225], ["Ga", 0.3333, 0.6667, 0.2225], ["Ga", 0.3333, 0.1667, 0.2225], ["Ga", 0.5, 0.5, 0.2225], ["Ga", 0.6667, 0.8333, 0.2225], ["Ga", 0.5, 0.0, 0.2225], ["Ga", 0.6667, 0.3333, 0.2225], ["Ga", 0.8333, 0.6667, 0.2225], ["Ga", 0.8333, 0.1667, 0.2225], ["N", 0.1667, 0.6667, 0.2362], ["N", 0.3333, 1.0, 0.2362], ["N", 0.1667, 0.1667, 0.2362], ["N", 0.3333, 0.5, 0.2362], ["N", 0.5, 0.8333, 0.2362], ["N", 0.5, 0.3333, 0.2362], ["N", 0.6667, 0.6667, 0.2362], ["N", 0.8333, 1.0, 0.2362], ["N", 0.6667, 0.1667, 0.2362], ["N", 0.8333, 0.5, 0.2362], ["N", 0.0, 0.8333, 0.2362], ["N", 1.0, 0.3333, 0.2362], ["H", 0.3333, 1.0, 0.258], ["H", 0.1667, 0.1667, 0.258], ["H", 0.3333, 0.5, 0.258], ["H", 0.5, 0.8333, 0.258], ["H", 0.6667, 0.6667, 0.258], ["H", 0.6667, 0.1667, 0.258], ["H", 0.8333, 0.5, 0.258], ["H", 0.0, 0.8333, 0.258], ["H", 1.0, 0.3333, 0.258], ["O", 0.0799, 0.1757, 0.8945], ["O", 0.11, 0.1402, 0.8306], ["O", 0.6282, 0.4949, 0.8041], ["O", 0.9399, 0.2737, 0.9162], ["Zn", 0.425, 0.867, 0.8977], ["Zn", 0.1125, 0.4298, 0.9004], ["O", 0.9012, 0.2007, 0.64], ["O", 0.9972, 0.5057, 0.962], ["O", 0.3247, 0.0061, 0.8187], ["O", 0.7715, 0.189, 0.7543], ["O", 0.3699, 0.027, 0.6912], ["Al", 0.0351, 0.1771, 0.6557], ["Al", 0.8761, 0.7855, 0.8767], ["O", 0.3503, 0.1306, 0.9597], ["O", 0.4927, 0.637, 0.7832], ["Al", 0.2786, 0.0233, 0.7238], ["O", 0.2715, 0.3958, 0.7426], ["Al", 0.7608, 0.4711, 0.8877], ["Zn", 0.2415, 0.9253, 0.7823], ["Zn", 0.6051, 0.3573, 0.6726], ["O", 0.9787, 0.0064, 0.9602], ["O", 0.8471, 0.981, 0.8071], ["O", 0.6108, 0.0697, 0.9155], ["O", 0.2758, 0.6405, 0.7487], ["Zn", 0.2588, 0.2945, 0.9188], ["Al", 0.6262, 0.9559, 0.9398], ["Zn", 0.8363, 0.3279, 0.9449], ["Al", 0.7574, 0.5491, 0.8315], ["O", 0.0664, 0.2044, 0.6935], ["O", 0.7777, 0.7461, 0.9111], ["O", 0.8342, 0.4338, 0.7565], ["O", 0.4973, 0.5298, 0.6391], ["Al", 0.3799, 0.8911, 0.8343], ["Al", 0.6306, 0.1238, 0.8804], ["O", 0.8201, 0.0075, 0.9227], ["O", 0.0062, 0.4104, 0.7171], ["O", 0.538, 0.8566, 0.6882], ["Zn", 0.5613, 0.0669, 0.6836], ["O", 0.8823, 0.9603, 0.868], ["Zn", 0.8491, 0.3218, 0.6599], ["Zn", 0.932, 0.8357, 0.6644], ["Al", 0.6352, 0.6069, 0.7768], ["O", 0.7203, 0.393, 0.7071], ["O", 0.1399, 0.2862, 0.9571], ["O", 0.1014, 0.952, 0.6839], ["O", 0.7517, 0.1904, 0.6925], ["O", 0.0542, 0.8924, 0.793], ["O", 0.4519, 0.3746, 0.6825], ["O", 0.8346, 0.7358, 0.8372], ["Al", 0.515, 0.3104, 0.8009], ["O", 0.1041, 0.9504, 0.7389], ["Al", 0.9909, 0.4316, 0.8266], ["Al", 0.2392, 0.9453, 0.8794], ["Zn", 0.0576, 0.6192, 0.7241], ["O", 0.3345, 0.2342, 0.7899], ["O", 0.3017, 0.4849, 0.9111], ["Al", 0.1497, 0.6467, 0.9477], ["O", 0.8207, 0.7114, 0.962], ["O", 0.278, 0.4906, 0.6881], ["Al", 0.9656, 0.1598, 0.9453], ["O", 0.8273, 0.1603, 0.965], ["Zn", 0.0079, 0.0155, 0.7129], ["Al", 0.1687, 0.6721, 0.6555], ["Al", 0.504, 0.8365, 0.6509], ["O", 0.7763, 0.123, 0.8663], ["O", 0.3346, 0.6957, 0.6405], ["Zn", 0.3519, 0.6943, 0.7054], ["Al", 0.193, 0.6519, 0.78], ["Al", 0.5063, 0.3222, 0.8712], ["O", 0.5244, 0.5528, 0.9533], ["O", 0.6516, 0.2899, 0.8792], ["O", 0.1785, 0.8302, 0.6411], ["O", 0.7257, 0.7385, 0.6837], ["O", 0.3094, 0.1927, 0.7315], ["Al", 0.4118, 0.6146, 0.9351], ["Al", 0.4999, 0.7979, 0.7955], ["Zn", 0.527, 0.2735, 0.9358], ["Al", 0.9877, 0.7936, 0.7578], ["O", 0.5126, 0.671, 0.7249], ["O", 0.4519, 0.2803, 0.8363], ["Al", 0.336, 0.9703, 0.949], ["O", 0.6518, 0.4995, 0.8637], ["O", 0.6964, 0.3362, 0.6415], ["Al", 0.2278, 0.2268, 0.7604], ["Al", 0.829, 0.8684, 0.9428], ["O", 0.6003, 0.9232, 0.7711], ["Al", 0.08, 0.0624, 0.8676], ["O", 0.4659, 0.0016, 0.8655], ["O", 0.3221, 0.1359, 0.64], ["O", 0.5197, 0.9946, 0.6407], ["O", 0.6031, 0.4962, 0.7474], ["O", 0.2266, 0.7927, 0.8604], ["Zn", 0.732, 0.9645, 0.8412], ["Al", 0.7632, 0.5129, 0.7347], ["Zn", 0.5533, 0.0673, 0.7642], ["O", 0.9057, 0.6755, 0.7278], ["Al", 0.3488, 0.4238, 0.6626], ["O", 0.6352, 0.81, 0.636], ["Zn", 0.4504, 0.3781, 0.7222], ["O", 0.1875, 0.8137, 0.9625], ["O", 0.3338, 0.7866, 0.8004], ["Al", 0.0848, 0.6391, 0.876], ["O", 0.8075, 0.7426, 0.7762], ["O", 0.811, 0.9387, 0.7242], ["O", 0.5057, 0.7859, 0.9201], ["O", 0.307, 0.9402, 0.9127], ["O", 0.9148, 0.6214, 0.8768], ["O", 0.0231, 0.5178, 0.6421], ["Al", 0.2801, 0.1391, 0.8265], ["Al", 0.8175, 0.3061, 0.7232], ["Al", 0.9927, 0.1565, 0.8049], ["O", 0.0557, 0.1685, 0.7702], ["O", 0.6101, 0.2315, 0.7904], ["O", 0.6652, 0.2978, 0.9624], ["O", 0.1886, 0.6981, 0.6923], ["O", 0.1378, 0.6277, 0.9109], ["O", 0.9901, 0.0134, 0.6402], ["O", 0.4275, 0.2978, 0.9051], ["Al", 0.6569, 0.8101, 0.7076], ["O", 0.0575, 0.8944, 0.8821], ["Al", 0.6604, 0.6749, 0.6502], ["O", 0.0492, 0.4752, 0.8623], ["Al", 0.3885, 0.5766, 0.7509], ["O", 0.6786, 0.8552, 0.9626], ["Zn", 0.793, 0.0239, 0.7577], ["Al", 0.8946, 0.8496, 0.8068], ["Al", 0.142, 0.3721, 0.7111], ["Al", 0.2487, 0.9928, 0.6624], ["O", 0.097, 0.7178, 0.7639], ["O", 0.2602, 0.1015, 0.865], ["Al", 0.8902, 0.1124, 0.8916], ["O", 0.3688, 0.9887, 0.7506], ["O", 0.2998, 0.6355, 0.9606], ["O", 0.4858, 0.9636, 0.9625], ["O", 0.5373, 0.8582, 0.8312], ["Al", 0.7957, 0.3134, 0.7852], ["O", 0.1238, 0.5157, 0.8029], ["O", 0.1964, 0.32, 0.6405], ["O", 0.814, 0.6812, 0.638], ["O", 0.7183, 0.4724, 0.9227], ["O", 0.8443, 0.457, 0.8198], ["Al", 0.6952, 0.6024, 0.9365], ["O", 0.9072, 0.261, 0.8092]]}, "structure_after_r2scan": {"lattice_angstrom": [[9.567, 5.524, 0.0], [-9.567, 5.524, 0.0], [0.0, 0.0, 46.692]], "sites_fractional": [["Ga", 0.002, 0.5024, 0.6023], ["Ga", 0.1713, 0.8384, 0.6009], ["Ga", 0.0001, 0.0027, 0.6014], ["Ga", 0.1703, 0.3346, 0.6008], ["Ga", 0.3332, 0.6709, 0.5999], ["Ga", 0.3309, 0.1638, 0.6024], ["Ga", 0.4988, 0.5025, 0.5994], ["Ga", 0.6661, 0.8362, 0.5972], ["Ga", 0.5047, 0.0077, 0.6017], ["Ga", 0.6698, 0.3363, 0.6029], ["Ga", 0.8357, 0.6694, 0.5997], ["Ga", 0.8417, 0.1711, 0.6021], ["N", 0.1663, 0.6692, 0.5872], ["N", 0.3374, 0.0018, 0.5869], ["N", 0.1673, 0.1676, 0.5869], ["N", 0.3329, 0.5037, 0.5871], ["N", 0.4985, 0.8372, 0.5863], ["N", 0.5004, 0.3342, 0.5887], ["N", 0.6666, 0.6673, 0.5859], ["N", 0.8342, 0.0029, 0.5868], ["N", 0.6735, 0.1715, 0.5882], ["N", 0.8357, 0.502, 0.5877], ["N", 0.0036, 0.8375, 0.5877], ["N", 0.0058, 0.339, 0.5873], ["Ga", 0.1659, 0.6667, 0.5455], ["Ga", 0.3341, 0.0003, 0.5456], ["Ga", 0.1671, 0.1667, 0.5456], ["Ga", 0.3326, 0.5002, 0.5452], ["Ga", 0.4991, 0.8343, 0.5449], ["Ga", 0.5002, 0.3325, 0.5462], ["Ga", 0.6668, 0.6663, 0.5446], ["Ga", 0.8345, 0.0016, 0.5452], ["Ga", 0.6679, 0.1672, 0.5462], ["Ga", 0.8338, 0.4996, 0.5459], ["Ga", 0.001, 0.8345, 0.5456], ["Ga", 0.0009, 0.3344, 0.5457], ["N", 0.0, 0.5, 0.5316], ["N", 0.1667, 0.8333, 0.5316], ["N", 0.0, 0.0, 0.5316], ["N", 0.1667, 0.3333, 0.5316], ["N", 0.3333, 0.6667, 0.5316], ["N", 0.3333, 0.1667, 0.5316], ["N", 0.5, 0.5, 0.5316], ["N", 0.6667, 0.8333, 0.5316], ["N", 0.5, 0.0, 0.5316], ["N", 0.6667, 0.3333, 0.5316], ["N", 0.8333, 0.6667, 0.5316], ["N", 0.8333, 0.1667, 0.5316], ["Ga", 0.0, 0.5, 0.4897], ["Ga", 0.1667, 0.8333, 0.4897], ["Ga", 0.0, 0.0, 0.4897], ["Ga", 0.1667, 0.3333, 0.4897], ["Ga", 0.3333, 0.6667, 0.4897], ["Ga", 0.3333, 0.1667, 0.4897], ["Ga", 0.5, 0.5, 0.4897], ["Ga", 0.6667, 0.8333, 0.4897], ["Ga", 0.5, 0.0, 0.4897], ["Ga", 0.6667, 0.3333, 0.4897], ["Ga", 0.8333, 0.6667, 0.4897], ["Ga", 0.8333, 0.1667, 0.4897], ["N", 0.1667, 0.6667, 0.476], ["N", 0.3333, 1.0, 0.476], ["N", 0.1667, 0.1667, 0.476], ["N", 0.3333, 0.5, 0.476], ["N", 0.5, 0.8333, 0.476], ["N", 0.5, 0.3333, 0.476], ["N", 0.6667, 0.6667, 0.476], ["N", 0.8333, 1.0, 0.476], ["N", 0.6667, 0.1667, 0.476], ["N", 0.8333, 0.5, 0.476], ["N", 0.0, 0.8333, 0.476], ["N", 1.0, 0.3333, 0.476], ["Ga", 0.1667, 0.6667, 0.434], ["Ga", 0.3333, 1.0, 0.434], ["Ga", 0.1667, 0.1667, 0.434], ["Ga", 0.3333, 0.5, 0.434], ["Ga", 0.5, 0.8333, 0.434], ["Ga", 0.5, 0.3333, 0.434], ["Ga", 0.6667, 0.6667, 0.434], ["Ga", 0.8333, 1.0, 0.434], ["Ga", 0.6667, 0.1667, 0.434], ["Ga", 0.8333, 0.5, 0.434], ["Ga", 0.0, 0.8333, 0.434], ["Ga", 1.0, 0.3333, 0.434], ["N", 0.0, 0.5, 0.4203], ["N", 0.1667, 0.8333, 0.4203], ["N", 0.0, 0.0, 0.4203], ["N", 0.1667, 0.3333, 0.4203], ["N", 0.3333, 0.6667, 0.4203], ["N", 0.3333, 0.1667, 0.4203], ["N", 0.5, 0.5, 0.4203], ["N", 0.6667, 0.8333, 0.4203], ["N", 0.5, 0.0, 0.4203], ["N", 0.6667, 0.3333, 0.4203], ["N", 0.8333, 0.6667, 0.4203], ["N", 0.8333, 0.1667, 0.4203], ["Ga", 0.0, 0.5, 0.3784], ["Ga", 0.1667, 0.8333, 0.3784], ["Ga", 0.0, 0.0, 0.3784], ["Ga", 0.1667, 0.3333, 0.3784], ["Ga", 0.3333, 0.6667, 0.3784], ["Ga", 0.3333, 0.1667, 0.3784], ["Ga", 0.5, 0.5, 0.3784], ["Ga", 0.6667, 0.8333, 0.3784], ["Ga", 0.5, 0.0, 0.3784], ["Ga", 0.6667, 0.3333, 0.3784], ["Ga", 0.8333, 0.6667, 0.3784], ["Ga", 0.8333, 0.1667, 0.3784], ["N", 0.1667, 0.6667, 0.3647], ["N", 0.3333, 1.0, 0.3647], ["N", 0.1667, 0.1667, 0.3647], ["N", 0.3333, 0.5, 0.3647], ["N", 0.5, 0.8333, 0.3647], ["N", 0.5, 0.3333, 0.3647], ["N", 0.6667, 0.6667, 0.3647], ["N", 0.8333, 1.0, 0.3647], ["N", 0.6667, 0.1667, 0.3647], ["N", 0.8333, 0.5, 0.3647], ["N", 0.0, 0.8333, 0.3647], ["N", 1.0, 0.3333, 0.3647], ["H", 0.3333, 1.0, 0.3429], ["H", 0.1667, 0.1667, 0.3429], ["H", 0.3333, 0.5, 0.3429], ["H", 0.5, 0.8333, 0.3429], ["H", 0.6667, 0.6667, 0.3429], ["H", 0.6667, 0.1667, 0.3429], ["H", 0.8333, 0.5, 0.3429], ["H", 0.0, 0.8333, 0.3429], ["H", 1.0, 0.3333, 0.3429], ["Ga", 0.9961, 0.4966, 0.0012], ["Ga", 0.1659, 0.8289, 0.0018], ["Ga", 0.9999, 0.0005, 0.9994], ["Ga", 0.163, 0.3265, 0.9963], ["Ga", 0.3299, 0.6631, 1.0], ["Ga", 0.3342, 0.1624, 0.9983], ["Ga", 0.5021, 0.5065, 0.9969], ["Ga", 0.6675, 0.8352, 0.0013], ["Ga", 0.5012, 0.996, 0.0013], ["Ga", 0.6643, 0.3282, 0.0003], ["Ga", 0.8322, 0.6706, 0.9997], ["Ga", 0.8304, 0.1636, 0.0034], ["N", 0.1649, 0.6624, 0.0147], ["N", 0.3336, 0.9974, 0.0141], ["N", 0.1689, 0.1647, 0.0125], ["N", 0.3311, 0.4944, 0.0113], ["N", 0.4968, 0.8269, 0.0143], ["N", 0.4981, 0.3364, 0.0114], ["N", 0.6636, 0.6657, 0.0138], ["N", 0.8348, 0.9981, 0.0154], ["N", 0.6631, 0.1628, 0.0155], ["N", 0.8298, 0.5011, 0.0133], ["N", 0.001, 0.834, 0.0133], ["N", 0.0023, 0.3328, 0.0139], ["Ga", 0.1668, 0.666, 0.056], ["Ga", 0.3336, 0.0003, 0.0556], ["Ga", 0.1671, 0.1668, 0.0546], ["Ga", 0.333, 0.4982, 0.0543], ["Ga", 0.4996, 0.8324, 0.0558], ["Ga", 0.4994, 0.3342, 0.0544], ["Ga", 0.6657, 0.6658, 0.0554], ["Ga", 0.8339, 0.9994, 0.0563], ["Ga", 0.666, 0.1661, 0.0564], ["Ga", 0.8328, 0.5004, 0.0553], ["Ga", 0.9999, 0.8338, 0.0554], ["Ga", 0.0017, 0.3337, 0.0555], ["N", 0.0, 0.5, 0.0693], ["N", 0.1667, 0.8333, 0.0693], ["N", 0.0, 0.0, 0.0693], ["N", 0.1667, 0.3333, 0.0693], ["N", 0.3333, 0.6667, 0.0693], ["N", 0.3333, 0.1667, 0.0693], ["N", 0.5, 0.5, 0.0693], ["N", 0.6667, 0.8333, 0.0693], ["N", 0.5, 0.0, 0.0693], ["N", 0.6667, 0.3333, 0.0693], ["N", 0.8333, 0.6667, 0.0693], ["N", 0.8333, 0.1667, 0.0693], ["Ga", 0.0, 0.5, 0.1112], ["Ga", 0.1667, 0.8333, 0.1112], ["Ga", 0.0, 0.0, 0.1112], ["Ga", 0.1667, 0.3333, 0.1112], ["Ga", 0.3333, 0.6667, 0.1112], ["Ga", 0.3333, 0.1667, 0.1112], ["Ga", 0.5, 0.5, 0.1112], ["Ga", 0.6667, 0.8333, 0.1112], ["Ga", 0.5, 0.0, 0.1112], ["Ga", 0.6667, 0.3333, 0.1112], ["Ga", 0.8333, 0.6667, 0.1112], ["Ga", 0.8333, 0.1667, 0.1112], ["N", 0.1667, 0.6667, 0.125], ["N", 0.3333, 1.0, 0.125], ["N", 0.1667, 0.1667, 0.125], ["N", 0.3333, 0.5, 0.125], ["N", 0.5, 0.8333, 0.125], ["N", 0.5, 0.3333, 0.125], ["N", 0.6667, 0.6667, 0.125], ["N", 0.8333, 1.0, 0.125], ["N", 0.6667, 0.1667, 0.125], ["N", 0.8333, 0.5, 0.125], ["N", 0.0, 0.8333, 0.125], ["N", 1.0, 0.3333, 0.125], ["Ga", 0.1667, 0.6667, 0.1669], ["Ga", 0.3333, 1.0, 0.1669], ["Ga", 0.1667, 0.1667, 0.1669], ["Ga", 0.3333, 0.5, 0.1669], ["Ga", 0.5, 0.8333, 0.1669], ["Ga", 0.5, 0.3333, 0.1669], ["Ga", 0.6667, 0.6667, 0.1669], ["Ga", 0.8333, 1.0, 0.1669], ["Ga", 0.6667, 0.1667, 0.1669], ["Ga", 0.8333, 0.5, 0.1669], ["Ga", 0.0, 0.8333, 0.1669], ["Ga", 1.0, 0.3333, 0.1669], ["N", 0.0, 0.5, 0.1806], ["N", 0.1667, 0.8333, 0.1806], ["N", 0.0, 0.0, 0.1806], ["N", 0.1667, 0.3333, 0.1806], ["N", 0.3333, 0.6667, 0.1806], ["N", 0.3333, 0.1667, 0.1806], ["N", 0.5, 0.5, 0.1806], ["N", 0.6667, 0.8333, 0.1806], ["N", 0.5, 0.0, 0.1806], ["N", 0.6667, 0.3333, 0.1806], ["N", 0.8333, 0.6667, 0.1806], ["N", 0.8333, 0.1667, 0.1806], ["Ga", 0.0, 0.5, 0.2225], ["Ga", 0.1667, 0.8333, 0.2225], ["Ga", 0.0, 0.0, 0.2225], ["Ga", 0.1667, 0.3333, 0.2225], ["Ga", 0.3333, 0.6667, 0.2225], ["Ga", 0.3333, 0.1667, 0.2225], ["Ga", 0.5, 0.5, 0.2225], ["Ga", 0.6667, 0.8333, 0.2225], ["Ga", 0.5, 0.0, 0.2225], ["Ga", 0.6667, 0.3333, 0.2225], ["Ga", 0.8333, 0.6667, 0.2225], ["Ga", 0.8333, 0.1667, 0.2225], ["N", 0.1667, 0.6667, 0.2362], ["N", 0.3333, 1.0, 0.2362], ["N", 0.1667, 0.1667, 0.2362], ["N", 0.3333, 0.5, 0.2362], ["N", 0.5, 0.8333, 0.2362], ["N", 0.5, 0.3333, 0.2362], ["N", 0.6667, 0.6667, 0.2362], ["N", 0.8333, 1.0, 0.2362], ["N", 0.6667, 0.1667, 0.2362], ["N", 0.8333, 0.5, 0.2362], ["N", 0.0, 0.8333, 0.2362], ["N", 1.0, 0.3333, 0.2362], ["H", 0.3333, 1.0, 0.258], ["H", 0.1667, 0.1667, 0.258], ["H", 0.3333, 0.5, 0.258], ["H", 0.5, 0.8333, 0.258], ["H", 0.6667, 0.6667, 0.258], ["H", 0.6667, 0.1667, 0.258], ["H", 0.8333, 0.5, 0.258], ["H", 0.0, 0.8333, 0.258], ["H", 1.0, 0.3333, 0.258], ["O", 0.0765, 0.1761, 0.8945], ["O", 0.1068, 0.1417, 0.8307], ["O", 0.6242, 0.4954, 0.8043], ["O", 0.9374, 0.275, 0.9159], ["Zn", 0.4243, 0.8685, 0.8972], ["Zn", 0.1099, 0.4302, 0.8999], ["O", 0.8999, 0.2019, 0.6401], ["O", 0.9964, 0.5075, 0.9617], ["O", 0.3212, 0.0074, 0.8188], ["O", 0.7663, 0.1882, 0.7544], ["O", 0.3661, 0.0261, 0.6914], ["Al", 0.0327, 0.177, 0.6561], ["Al", 0.874, 0.7875, 0.8764], ["O", 0.3503, 0.1317, 0.9595], ["O", 0.4883, 0.6366, 0.7834], ["Al", 0.275, 0.023, 0.7241], ["O", 0.268, 0.3954, 0.7426], ["Al", 0.7582, 0.473, 0.8875], ["Zn", 0.2377, 0.9259, 0.7825], ["Zn", 0.6016, 0.3556, 0.673], ["O", 0.977, 0.0082, 0.96], ["O", 0.8438, 0.982, 0.8068], ["O", 0.6103, 0.0709, 0.915], ["O", 0.2712, 0.6389, 0.7488], ["Zn", 0.2555, 0.2951, 0.9184], ["Al", 0.625, 0.9565, 0.9391], ["Zn", 0.8346, 0.3294, 0.9445], ["Al", 0.7537, 0.5496, 0.8316], ["O", 0.064, 0.2044, 0.6938], ["O", 0.7759, 0.748, 0.9108], ["O", 0.8298, 0.4331, 0.7567], ["O", 0.4937, 0.5303, 0.6394], ["Al", 0.3769, 0.8926, 0.8342], ["Al", 0.6289, 0.126, 0.88], ["O", 0.8187, 0.0093, 0.9224], ["O", 0.0016, 0.4097, 0.7169], ["O", 0.535, 0.856, 0.6886], ["Zn", 0.5571, 0.0659, 0.6841], ["O", 0.8794, 0.9617, 0.8679], ["Zn", 0.8469, 0.3223, 0.6604], ["Zn", 0.9276, 0.8352, 0.6651], ["Al", 0.6309, 0.6068, 0.7771], ["O", 0.7167, 0.3931, 0.7073], ["O", 0.1377, 0.2866, 0.9571], ["O", 0.0976, 0.9524, 0.684], ["O", 0.7476, 0.1898, 0.6927], ["O", 0.0499, 0.8921, 0.793], ["O", 0.4489, 0.374, 0.6828], ["O", 0.8314, 0.7362, 0.8371], ["Al", 0.5113, 0.3111, 0.8011], ["O", 0.1001, 0.9492, 0.7389], ["Al", 0.986, 0.431, 0.8266], ["Al", 0.2366, 0.9465, 0.8791], ["Zn", 0.0536, 0.6188, 0.7244], ["O", 0.3311, 0.2359, 0.79], ["O", 0.2986, 0.4851, 0.9108], ["Al", 0.1487, 0.6477, 0.9471], ["O", 0.818, 0.7129, 0.9618], ["O", 0.2735, 0.4899, 0.6882], ["Al", 0.9639, 0.1613, 0.9449], ["O", 0.826, 0.1617, 0.9648], ["Zn", 0.0041, 0.0152, 0.7133], ["Al", 0.1662, 0.6717, 0.6559], ["Al", 0.5015, 0.8365, 0.6515], ["O", 0.7749, 0.1261, 0.8659], ["O", 0.3323, 0.6969, 0.6406], ["Zn", 0.3484, 0.6943, 0.7059], ["Al", 0.1887, 0.6515, 0.7801], ["Al", 0.5031, 0.3235, 0.8712], ["O", 0.5226, 0.5544, 0.9534], ["O", 0.6491, 0.2919, 0.8792], ["O", 0.177, 0.8299, 0.6412], ["O", 0.722, 0.7383, 0.6841], ["O", 0.305, 0.1923, 0.7315], ["Al", 0.4097, 0.6149, 0.9346], ["Al", 0.4955, 0.7975, 0.7958], ["Zn", 0.5262, 0.2759, 0.9355], ["Al", 0.9834, 0.793, 0.7579], ["O", 0.5084, 0.6697, 0.7253], ["O", 0.4485, 0.2818, 0.8364], ["Al", 0.3358, 0.9717, 0.9484], ["O", 0.6483, 0.501, 0.8638], ["O", 0.6944, 0.3366, 0.6417], ["Al", 0.2243, 0.2269, 0.7605], ["Al", 0.828, 0.8704, 0.9423], ["O", 0.5946, 0.9219, 0.7711], ["Al", 0.077, 0.0631, 0.8675], ["O", 0.4639, 0.0033, 0.8653], ["O", 0.3193, 0.1343, 0.6401], ["O", 0.5174, 0.9941, 0.641], ["O", 0.5992, 0.4957, 0.7477], ["O", 0.2232, 0.7933, 0.8602], ["Zn", 0.7291, 0.9665, 0.8409], ["Al", 0.7594, 0.513, 0.735], ["Zn", 0.5486, 0.0672, 0.7646], ["O", 0.9017, 0.6753, 0.7278], ["Al", 0.3455, 0.423, 0.663], ["O", 0.632, 0.8094, 0.6364], ["Zn", 0.447, 0.3772, 0.7225], ["O", 0.1879, 0.8148, 0.9622], ["O", 0.3291, 0.7862, 0.8005], ["Al", 0.0814, 0.6395, 0.8757], ["O", 0.8034, 0.7424, 0.7762], ["O", 0.8074, 0.9384, 0.7246], ["O", 0.5037, 0.7862, 0.9197], ["O", 0.3058, 0.9414, 0.9123], ["O", 0.9119, 0.6229, 0.8769], ["O", 0.0214, 0.5179, 0.6421], ["Al", 0.2769, 0.1406, 0.8266], ["Al", 0.8133, 0.3056, 0.7235], ["Al", 0.9895, 0.1571, 0.8048], ["O", 0.0521, 0.169, 0.7701], ["O", 0.6058, 0.2312, 0.7909], ["O", 0.6636, 0.2993, 0.9622], ["O", 0.1853, 0.698, 0.6925], ["O", 0.1359, 0.6282, 0.9104], ["O", 0.987, 0.0131, 0.6404], ["O", 0.4251, 0.3001, 0.9052], ["Al", 0.6533, 0.809, 0.7083], ["O", 0.0551, 0.8957, 0.8821], ["Al", 0.6571, 0.6745, 0.6507], ["O", 0.0457, 0.4754, 0.8621], ["Al", 0.3842, 0.5758, 0.7512], ["O", 0.6783, 0.8579, 0.9623], ["Zn", 0.7876, 0.0231, 0.7581], ["Al", 0.8906, 0.8501, 0.8067], ["Al", 0.1381, 0.372, 0.7113], ["Al", 0.2451, 0.9921, 0.6628], ["O", 0.0929, 0.7175, 0.7641], ["O", 0.2573, 0.1031, 0.8651], ["Al", 0.8874, 0.1139, 0.8912], ["O", 0.3649, 0.988, 0.7507], ["O", 0.2982, 0.6359, 0.9602], ["O", 0.4854, 0.9648, 0.9621], ["O", 0.534, 0.8598, 0.8313], ["Al", 0.7908, 0.3125, 0.7853], ["O", 0.1187, 0.5149, 0.8028], ["O", 0.1942, 0.3191, 0.6406], ["O", 0.811, 0.6824, 0.6382], ["O", 0.7168, 0.4743, 0.9226], ["O", 0.8396, 0.4567, 0.8199], ["Al", 0.6933, 0.6044, 0.9362], ["O", 0.903, 0.2608, 0.8091]]}, "definitions": "The barrier for holes is the channel's valence edge less the insulator's, and that for electrons is the insulator's conduction edge less the channel's. By our own rule, the glass's valence edge passes over one filled level for every 20 anions, which in oxides usually puts it 0.2 to 0.7 eV under the highest, and with nitrogen can put it further. Its conduction edge passes over up to as many empty levels that are spread over fewer than ten atoms.", "run_times": ["r²SCAN and HSE06 on the channel's crystal (4 atoms): 11 s on 16 vCPUs (Intel Xeon).", "melt, quench and vibrations of the glass with PET-MAD, 6 runs (127 atoms): 2,725 to 2,866 s each on 4 vCPUs (AMD EPYC).", "r²SCAN relaxation of the glass in the DFT code, 6 runs (127 atoms): 168 to 658 s each on 16 vCPUs (AMD EPYC, Intel Xeon).", "levels of the glass in the DFT code, once with HSE06 and twice with dielectric-dependent PBE0, 6 runs (127 atoms): 252 to 1,050 s each on 16 vCPUs (AMD EPYC, Intel Xeon).", "melt and quench of the insulator on the channel with PET-MAD, 10 runs (311 atoms): 808 to 1,613 s each on 16 vCPUs (AMD EPYC, Intel Xeon).", "r²SCAN relaxation of the stack in the DFT code, 10 runs (401 atoms): 300 to 1,092 s each on 16 vCPUs (AMD EPYC, Intel Xeon)."]}